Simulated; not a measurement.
{"formula": "Pb3TiO6", "space_group": "Cmc2_1", "property": "electric field gradients and quadrupole couplings", "method": {"name": "r²SCAN", "program": "dft", "known_error": "In our tests on 74 crystals, 83 quadrupole couplings of various elements lay typically 10% from the measured ones, and within 25% four times in five, though small ones can be far off."}, "notes": ["The gradients are for atoms at rest. Vzz is the tensor's principal value of largest size. A coupling is the size of eQVzz/h, for the isotope's tabulated quadrupole moment Q (Stone, IAEA, INDC(NDS)-0833, 2021). A site's number counts its element's sites in the structure's order.", "Spin–orbit coupling is left out, which can move the gradients at and beside Pb. In our tests it moved some heavy elements' by next to nothing, and Bi's in Bi₂Se₃ by over half.", "We haven't compared a gradient at Pb1 and Pb2 with measurement, so the known error doesn't cover it.", "The remaining notes are on the crystal's structure and ground state.", "The gap in r²SCAN is typically 20 to 30% too narrow, by our tests."], "caution": "Some of these results are doubtful; see the notes after them.", "values": {"sites": {"Pb1": {"Vzz_1e21_V_per_m2": -13.7, "asymmetry": 0.43}, "Pb2": {"Vzz_1e21_V_per_m2": 20.8, "asymmetry": 0.96}, "Ti": {"Vzz_1e21_V_per_m2": 4.42, "asymmetry": 0.04, "Vzz_axis": "along a", "isotope": "49Ti", "quadrupole_coupling_size_MHz": 26.4, "highest_NQR_line_MHz": 5.66}, "O1": {"Vzz_1e21_V_per_m2": 8.04, "asymmetry": 0.16, "isotope": "17O", "quadrupole_coupling_size_MHz": 4.98, "highest_NQR_line_MHz": 1.49}, "O2": {"Vzz_1e21_V_per_m2": 1.4, "asymmetry": 0.95, "isotope": "17O", "quadrupole_coupling_size_MHz": 0.866, "highest_NQR_line_MHz": 0.231}, "O3": {"Vzz_1e21_V_per_m2": -6.87, "asymmetry": 0.17, "isotope": "17O", "quadrupole_coupling_size_MHz": 4.25, "highest_NQR_line_MHz": 1.27}, "O4": {"Vzz_1e21_V_per_m2": 2.82, "asymmetry": 0.7, "isotope": "17O", "quadrupole_coupling_size_MHz": 1.74, "highest_NQR_line_MHz": 0.485}}}, "structure": {"cell": {"a": 9.422, "b": 12.106, "c": 5.428}, "sites": [["Pb", "4a", 0, 0.092, 0], ["Pb", "8b", 0.1904, 0.3976, 0.0466], ["Ti", "4a", 0, 0.2729, 0.5668], ["O", "4a", 0, 0.234, 0.2396], ["O", "4a", 0, 0.4166, 0.5878], ["O", "8b", 0.1464, 0.0172, 0.2752], ["O", "8b", 0.1466, 0.2148, 0.7567]], "relaxed_in": "r²SCAN", "starting_structure": "a calculated one from the Alexandria database"}, "ground_state": {"method": "r²SCAN", "program": "dft", "energy_above_hull_meV_per_atom": 105, "magnetic_order": "none"}, "notes_on_the_results": {"notes": ["Where the asymmetry is near 1, Vzz's sign and axis say little."]}, "run_times": {"this_property": ["r²SCAN single point with electric field gradients (20 atoms, 120 k-points): 29 s on 4 vCPUs (AMD EPYC)."]}}